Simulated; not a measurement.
{"formula": "AgCuBr6", "space_group": "P-1", "property": "electric field gradients and quadrupole couplings", "method": {"name": "r²SCAN+rVV10", "program": "dft", "known_error": "In our tests on 74 crystals, none a known magnet or with a U, 83 quadrupole couplings lay typically 10% from the measured ones, but small ones can be far off, and in four salts with nearly degenerate d orbitals Fe's Mössbauer splittings were mostly 1.6 to 3 times too large."}, "notes": ["The gradients are for atoms at rest. Vzz is the tensor's principal value of largest size. A coupling is the size of eQVzz/h, for the isotope's tabulated quadrupole moment Q (Stone, IAEA, INDC(NDS)-0833, 2021). A site's number counts its element's sites in the structure's order.", "The gradients are those of the magnetic state, whose order, uneven filling of the orbitals or slight distortion can give a site a gradient or an asymmetry that the structure's symmetry forbids. Where it makes a site's atoms differ, the largest is given. An NQR line leaves out the hyperfine field of that order, which would split it.", "The remaining notes are on the crystal's structure and ground state.", "r²SCAN binds monovalent Cu in halides too weakly against divalent Cu and the metal, by 0.3 to 0.5 eV for each Cu atom in our tests against measurement. So it makes the real CuCl, CuBr and CuI unstable, and halides with less Cu too stable.", "A non-collinear magnetic order, of which none was calculated, may be lower.", "Without a U, the gap in r²SCAN+rVV10 of a compound with moments on an open d shell can be several times too narrow.", "r²SCAN+rVV10 can choose the wrong magnetic order, or give one to a crystal that really has none."], "caution": "The crystal's structure or ground state is in some doubt; see the notes after the results.", "values": {"sites": {"Ag": {"Vzz_1e21_V_per_m2": -1.64, "asymmetry": 0.48}, "Cu": {"Vzz_1e21_V_per_m2": -9.19, "asymmetry": 0.01, "Vzz_axis": "at 88° to its shortest bond (to Br)", "isotope": "63Cu", "quadrupole_coupling_size_MHz": 48.9, "highest_NQR_line_MHz": 24.4}, "Br1": {"Vzz_1e21_V_per_m2": 106, "asymmetry": 0.11, "isotope": "79Br", "quadrupole_coupling_size_MHz": 793, "highest_NQR_line_MHz": 397}, "Br2": {"Vzz_1e21_V_per_m2": -31.1, "asymmetry": 0.22, "isotope": "79Br", "quadrupole_coupling_size_MHz": 232, "highest_NQR_line_MHz": 117}, "Br3": {"Vzz_1e21_V_per_m2": -29.9, "asymmetry": 0.22, "isotope": "79Br", "quadrupole_coupling_size_MHz": 223, "highest_NQR_line_MHz": 112}}}, "structure": {"cell": {"a": 6.454, "b": 7.089, "c": 7.183, "alpha": 121.12, "beta": 107.05, "gamma": 102.38}, "sites": [["Ag", "1a", 0, 0, 0], ["Cu", "1c", 0, 0.5, 0], ["Br", "2i", 0.0576, 0.1904, 0.5457], ["Br", "2i", 0.3055, 0.4424, 0.2223], ["Br", "2i", 0.3159, 0.8482, 0.1023]], "relaxed_in": "r²SCAN+rVV10", "starting_structure": "a calculated one from the Alexandria database"}, "ground_state": {"method": "r²SCAN+rVV10", "program": "dft", "energy_above_hull_meV_per_atom": 64, "magnetic_order": "antiferromagnetic"}, "notes_on_the_results": {"notes": ["By Löwdin's projections, Cu's d orbitals hold 9.51 electrons, and dxy + dx²−y² − (dxz + dyz)/2 − dz² is −0.43, with z along the axis of Vzz. These counts move charge from anions to cations, so they compare only between sites with like neighbours, and to about 0.03 electron. A positive imbalance makes Vzz more positive, but uneven p orbitals, which aren't counted, often outweigh it.", "The remaining notes are on the crystal's structure and ground state.", "The crystal's relaxation moved far from the starting structure."]}, "run_times": {"this_property": ["r²SCAN+rVV10 single point with electric field gradients (16 atoms, 224 k-points, spin-polarised): 4.4 min on 16 vCPUs (Intel Xeon).", "r²SCAN+rVV10 single point (16 atoms, 224 k-points, spin-polarised): 4.1 min on 16 vCPUs (Intel Xeon).", "Together these used 2.3 vCPU-hours."]}}